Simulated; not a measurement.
{"material": "amorphous Ge₂₃Ag₇Te₇₀", "family": "selector and phase-change alloys", "design": {"base": "Te", "second": "Ag", "second_percent": 7, "third": "Ge", "third_percent": 23, "fourth": null, "fourth_percent": 0}, "nominal_atomic_percent": {"Ag": 7.0, "Ge": 23.0, "Te": 70.0}, "method": "One cell of this glass, which learned potentials quenched from the melt and DFT then relaxed. One cell's values scatter about the glass's. The melts were cooled under a load, which was chosen to bring six trial glasses near their measured densities. So fast a quench leaves more disorder than a real glass has, and the composition may really crystallise or unmix. VASP then calculated the cells in r²SCAN+rVV10 at one k-point, without spin. A cell counts as relaxed if no force is over 0.15 eV/Å. A learned potential proposes how the ions follow a strain or a field, and directions in which it slides are pinned. That can leave one cell's modulus a fifth too high. The moduli are Voigt's averages, an upper bound. Neighbours are counted within 0.4 Å of the sum of their covalent radii but not across four-membered rings, and their means are over the atoms. The mean bond length averages each kind of bond's median. The formation energy is from the elements' crystals and molecules, whose runs had their own cutoff and k-meshes, with no correction. The electrons' responses are plain r²SCAN's. The spectrum is of independent electrons on a finer mesh, with the empty bands raised by HSE06's shift. Tauc's line is fitted where α is 100,000 to 400,000 per cm. The index is at 1550 nm, from that spectrum alone. The index leaves out the defects' absorption, below the Tauc gap or under 0.25 eV in r²SCAN. A nearly gapless cell's index can be a fifth from the others'.", "check_against_measurements": {"summary": "Against measurements on chalcogenide films and glasses, this method's mean error, and its root-mean-square error in a change, were: density 3% low and 4% (32 cases, and 1 with no value); Young's modulus 14% low and 20% (32 cases); index 7% high and 11% (18 cases); dielectric constant κ 4% high and 24% (8 cases, and 2 with no value); Tauc gap 22% low and 29% (27 cases). Over amorphous materials of all sorts, they were 1% high and 2% for 50 bond lengths, and 1% high and 13% for 53 coordination numbers. Between like materials the Tauc gap did no better than predicting no change. There were too few cases to judge dielectric constant κ. No formation energy or thermal conductivity was compared.", "properties": {"density": {"bar": "met", "least_change_taken_as_resolved": "10%"}, "Young's modulus": {"bar": "missed, with an error in a change of 20%, against a bar of 13% and 44% for predicting no change", "least_change_taken_as_resolved": "22%"}, "refractive index": {"bar": "missed, with an error in a change of 11%, against a bar of 3.5% and 22% for predicting no change", "least_change_taken_as_resolved": "13%"}, "mean bond length": {"bar": "missed, with an error in a change of 2.7% among films, against a bar of 2% and 22% for predicting no change", "least_change_taken_as_resolved": "4%"}, "mean coordination number": {"bar": "missed, with an error in a change of 13% (15% among films), against a bar of 10% and 69% for predicting no change", "least_change_taken_as_resolved": "17%"}}, "failed": {"Tauc gap, between like materials": "an error in a change of 29%, against a bar of 9% and 24% for predicting no change"}}, "atoms_in_the_cell": {"Ag": 6, "Ge": 23, "Te": 69}, "density_g_per_cm3": 5.839, "youngs_modulus_gpa": 24.867, "mean_coordination": 2.939, "mean_bond_length_angstrom": 2.775, "formation_energy_ev_per_atom": 0.066, "refractive_index": 5.218, "tauc_gap_ev": 0.416, "bulk_modulus_gpa": 20.048, "shear_modulus_gpa": 9.614, "hse06_gap_between_levels_at_gamma_ev": 0.526, "failures": ["It gave no response to a field. Its gap in r²SCAN is under 0.25 eV, which is too narrow for a finite field."], "structure_from_the_learned_potential": {"cubic_cell_side_angstrom": 14.478, "positions_angstrom": {"Ag": [[10.534, 11.774, 4.926], [0.55, 11.167, 0.671], [2.151, 14.0, 12.031], [13.623, 2.819, 8.68], [4.391, 1.746, 11.872], [9.292, 2.056, 12.257]], "Ge": [[7.169, 13.638, 6.783], [6.484, 11.323, 11.832], [5.901, 5.616, 13.858], [13.733, 0.03, 3.715], [12.557, 1.808, 0.579], [2.492, 5.686, 13.048], [5.665, 13.958, 3.15], [8.041, 12.044, 8.578], [11.076, 14.314, 9.665], [12.199, 6.117, 9.495], [8.896, 0.779, 1.387], [2.05, 9.8, 6.313], [14.046, 6.266, 5.992], [2.908, 1.116, 8.078], [9.32, 8.452, 10.221], [6.234, 5.898, 3.724], [7.888, 6.272, 5.679], [13.558, 5.492, 13.926], [11.923, 12.711, 0.782], [8.877, 2.384, 7.905], [9.713, 9.452, 0.03], [8.597, 8.083, 1.884], [3.34, 3.678, 10.524]], "Te": [[0.906, 3.919, 11.851], [4.328, 12.437, 1.25], [2.581, 10.768, 3.93], [0.862, 7.726, 13.592], [0.523, 1.966, 4.889], [9.208, 14.259, 5.227], [3.598, 4.788, 0.73], [3.03, 3.724, 7.896], [6.626, 9.035, 6.084], [11.409, 11.794, 9.046], [10.001, 7.755, 4.093], [4.825, 13.354, 12.592], [4.176, 6.169, 11.114], [9.051, 3.712, 5.21], [11.355, 3.732, 10.382], [11.824, 7.224, 0.702], [6.133, 8.327, 8.85], [7.787, 11.509, 0.055], [4.685, 7.735, 2.653], [12.802, 10.934, 13.421], [0.138, 5.43, 8.561], [12.441, 0.455, 11.839], [11.143, 10.703, 2.327], [13.952, 3.909, 1.548], [9.653, 13.538, 13.857], [2.697, 10.028, 13.834], [3.514, 7.624, 6.774], [13.964, 9.013, 6.309], [13.316, 12.255, 4.994], [14.145, 12.665, 11.64], [1.497, 8.141, 10.056], [11.53, 1.198, 3.028], [5.132, 12.631, 5.43], [6.388, 1.773, 0.884], [11.827, 5.727, 3.079], [8.14, 7.756, 12.583], [14.1, 13.396, 7.505], [0.227, 9.598, 2.933], [10.186, 3.065, 0.168], [2.912, 0.34, 1.606], [5.611, 11.14, 9.181], [6.28, 1.643, 7.182], [9.402, 11.082, 10.954], [11.491, 4.599, 6.273], [11.919, 0.984, 7.459], [8.164, 12.965, 2.881], [2.802, 0.369, 5.524], [13.606, 9.241, 9.106], [6.186, 5.37, 7.725], [10.712, 6.972, 7.479], [0.21, 13.844, 1.317], [4.983, 0.235, 9.53], [2.187, 11.731, 8.037], [5.623, 9.053, 13.036], [4.575, 3.885, 4.109], [0.87, 0.758, 9.677], [2.02, 6.208, 4.846], [1.308, 7.195, 1.979], [11.038, 5.216, 12.917], [7.761, 5.525, 1.586], [8.208, 4.539, 9.416], [6.681, 9.604, 2.99], [11.879, 7.895, 11.438], [2.334, 10.685, 10.993], [9.07, 10.263, 6.817], [6.682, 2.107, 4.21], [2.127, 1.819, 13.636], [8.603, 0.443, 10.166], [6.635, 3.09, 12.872]]}}, "structure_relaxed_by_dft": {"cubic_cell_side_angstrom": 14.679, "positions_angstrom": {"Ag": [[10.551, 12.023, 5.026], [0.814, 11.217, 0.56], [2.0, 14.48, 12.225], [13.617, 2.82, 8.82], [4.413, 1.642, 12.187], [9.44, 2.294, 12.534]], "Ge": [[7.208, 13.714, 6.694], [6.854, 11.757, 11.988], [5.98, 5.822, 13.929], [13.863, 14.607, 3.827], [12.807, 1.81, 0.61], [2.537, 5.795, 13.218], [5.622, 14.536, 3.09], [8.302, 12.429, 8.624], [11.201, 14.529, 9.949], [12.305, 6.026, 9.685], [9.079, 0.756, 1.117], [2.025, 9.967, 6.33], [14.3, 6.29, 6.12], [2.838, 1.161, 8.28], [9.685, 8.477, 10.244], [6.372, 6.011, 3.694], [8.124, 6.147, 5.555], [13.803, 5.57, 14.297], [12.157, 12.704, 0.835], [8.897, 2.326, 8.248], [10.037, 9.575, 0.114], [8.714, 8.208, 1.866], [3.41, 3.676, 10.806]], "Te": [[0.902, 3.989, 12.162], [4.236, 12.721, 1.047], [2.383, 10.93, 3.875], [0.905, 7.815, 13.899], [0.425, 1.887, 5.033], [9.229, 14.524, 5.123], [3.765, 4.981, 0.659], [3.124, 3.767, 8.173], [6.811, 9.257, 6.225], [11.629, 12.028, 9.293], [10.062, 7.827, 4.163], [4.515, 13.34, 12.992], [4.131, 6.275, 11.211], [9.281, 3.722, 5.21], [11.489, 3.763, 10.776], [12.147, 7.465, 0.817], [6.337, 8.762, 9.006], [8.035, 11.624, 0.037], [4.828, 7.993, 2.947], [13.123, 10.972, 13.659], [0.014, 5.386, 8.749], [12.669, 0.411, 12.108], [11.151, 10.835, 2.435], [14.113, 3.95, 1.705], [9.954, 13.523, 13.945], [2.856, 9.926, 13.806], [3.596, 7.883, 6.861], [14.16, 9.031, 6.303], [13.333, 12.384, 5.167], [14.378, 12.838, 11.909], [1.39, 8.286, 10.165], [11.731, 1.16, 3.044], [5.165, 12.881, 5.214], [6.572, 1.573, 0.508], [12.022, 5.866, 3.195], [8.467, 7.702, 12.56], [14.108, 13.554, 7.66], [0.137, 9.646, 2.829], [10.385, 3.109, 0.308], [2.792, 0.357, 1.754], [5.819, 11.48, 9.242], [6.351, 1.522, 7.35], [9.678, 11.007, 11.136], [11.778, 4.657, 6.156], [11.916, 0.952, 7.653], [8.112, 13.372, 2.795], [2.775, 0.443, 5.715], [13.673, 9.242, 9.111], [6.382, 5.444, 7.563], [10.675, 6.842, 7.752], [0.169, 13.872, 1.443], [4.801, 0.154, 9.712], [2.131, 11.897, 8.053], [6.102, 9.186, 12.691], [4.7, 4.015, 4.091], [0.76, 0.827, 9.815], [2.121, 6.334, 5.016], [1.471, 7.278, 2.056], [11.277, 5.354, 13.286], [7.831, 5.691, 1.484], [7.95, 4.536, 9.571], [6.884, 9.834, 2.981], [12.178, 7.944, 11.523], [2.373, 10.758, 11.031], [9.254, 10.498, 6.942], [6.741, 2.164, 4.447], [2.029, 1.928, 13.993], [8.749, 0.6, 10.509], [6.71, 3.257, 12.941]]}}, "run_times": ["melt and quench on the learned potential PET-MAD-S 1.6 (with VASP's single points, to correct its pressure), 6 runs (98 to 102 atoms): 3,540 to 3,826 s each on 4 vCPUs (Intel Xeon).", "r²SCAN+rVV10 relaxation in VASP, 6 runs (98 to 102 atoms): 677 to 3,573 s each on 16 vCPUs (AMD EPYC, Intel Xeon).", "r²SCAN response to a field in VASP, with no result, 3 runs: 66 to 141 s each on 16 vCPUs (AMD EPYC, Intel Xeon).", "r²SCAN+rVV10 elastic constants in VASP, 5 runs (98 to 102 atoms): 1,028 to 1,611 s each on 16 vCPUs (AMD EPYC, Intel Xeon).", "HSE06 levels in VASP, 4 runs (98 to 102 atoms): 235 to 371 s each on 16 vCPUs (AMD EPYC).", "r²SCAN optical spectrum in VASP, 4 runs (98 to 102 atoms): 463 to 945 s each on 16 vCPUs (AMD EPYC).", "r²SCAN response to a field in VASP (102 atoms): 4,227 s on 16 vCPUs (Intel Xeon).", "r²SCAN+rVV10 force constants in VASP (102 atoms): 825 s on 16 vCPUs (Intel Xeon)."]}